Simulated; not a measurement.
{"formula": "HfZnAl", "space_group": "P6_3/mmc", "property": "optical response and colour of a metal", "method": {"name": "r²SCAN", "program": "dft", "known_error": "In our tests on 21 metals, its reflectance near 633 nm missed the measured one by 4 percentage points in the median, but by 19 to 28 in copper, TiN and AuAl₂, and in an earlier test by 38 in VN."}, "notes": ["The spectrum is that of independent particles, without local fields or spin–orbit coupling. The free electrons' damping isn't calculated, but taken as 0.1 eV. The transitions between bands are smeared by 0.1 eV, and their lifetimes, which would smooth peaks and dips, are left out.", "A reflectance is a flat surface's at normal incidence, and the colour is that of its mirror reflection in daylight. They and ε are means over polarisations. The film is free-standing and has that mean ε, and the sunlight is AM1.5G. The sphere is far smaller than the wavelength, and a value for a range is a mean over photon energy. The dip is the lowest clear local minimum from 390 to 750 nm, and its place is only rough.", "The lowest plasmon is taken as the first energy at which ε₁ rises through zero with an ε₂ under 2, or under 5 if that zero is sharp. The strongest peak of energy loss can lie far higher. Over 8 eV ε₁ often grazes zero, so the plasmon can be many eV wide, and another zero could have counted. Its energy hasn't been tested against measurement."], "caution": "The crystal's structure or ground state is in some doubt; see the notes after the results.", "values": {"unscreened_plasma_energy_of_free_electrons_eV": 4.45, "least_unscreened_plasma_energy_over_polarisations_eV": 3.26, "polarisation_of_plasmon_and_onset": "along c", "lowest_plasmon_eV": 16.4, "interband_onset_eV": null, "reflectance_percent": {"450 nm": 44, "550 nm": 47, "633 nm": 50, "650 nm": 50}, "permittivity_at_633_nm": {"ε1": 4.9, "ε2": 19}, "dip_in_reflectance": {"wavelength_nm": 460, "reflectance_percent": 44}, "interband_ε2": {"0.5 eV": 17, "0.75 eV": 17, "1 eV": 20, "1.25 eV": 21, "1.5 eV": 21, "2 eV": 19, "3 eV": 16, "5 eV": 12}, "colour_CIELAB": {"L*": 74, "a*": 1, "b*": 4, "C*": 4}, "sunlight_absorbed_by_an_opaque_piece_percent": 48, "daylight_through_a_10_nm_film_percent": 26, "width_of_hyperbolic_range_eV": 0.0, "absorption_of_a_small_sphere_in_water_um2_per_um3": {"400 to 700 nm": 12, "700 to 1350 nm": 5.5}, "mean_interband_ε2_from_800_to_2500_nm": 19}, "structure": {"cell": {"a": 4.319, "c": 6.273}, "sites": [["Hf", "2a", 0, 0, 0], ["Zn", "2c", "1/3", "2/3", 0.25], ["Al", "2d", "1/3", "2/3", 0.75]], "relaxed_in": "r²SCAN", "starting_structure": "a calculated one from the Open Quantum Materials Database"}, "ground_state": {"method": "r²SCAN", "program": "dft", "energy_above_hull_meV_per_atom": 23, "magnetic_order": "none"}, "notes_on_the_results": {"notes": ["The free electrons' plasma energy is 4.45 eV (3.3 across c and 6.2 along c). The plasmon is given for light polarised along c, where the crystal conducts best. That polarisation's ε₁ first rises through zero at 1.64 eV, but with an ε₂ of 19 that is too damped to count as a plasmon. The lowest zero that is sharp, or has little loss, is the plasmon at 16.40 eV.", "Up to 8 eV, the mean ε₂ of the transitions between bands has local peaks of 21 at 1.3 eV and 18 at 3.2 eV. For light polarised along c, the ε₂ of the transitions between bands is already over 1 at 0.3 eV, the lowest energy that is looked at, so no onset is given. A clear window, in which it stays under 1 just above the plasmon, is looked for only where the plasmon lies under 5 eV.", "At 633 nm, depending on the polarisation, it reflects 49% across c and 52% along c, a contrast of 2 points by the unrounded values.", "The absorption of a small sphere of it in water has no strong, clear peak between 0.5 and 5 eV, but rises to 43 μm² per μm³ by 5 eV. The sphere's plasmon needs ε₁ near −3.5 and a small ε₂.", "From 0.59 eV to 1.64 eV, ε₁ is negative for one polarisation and positive for another, and that is the widest of several such stretches. But to count as hyperbolic it has to be larger in size than ε₂ in both, and no such range is 0.05 eV wide. Within that stretch it comes nearest at 1.03 eV, where ε is 12 + 24i across c and −9.0 + 18i along c.", "The remaining notes are on the crystal's structure and ground state.", "The crystal's relaxation began in space group Pnma with 12 atoms in the primitive cell, and ended within 0.03 Å of the higher symmetry of space group P6_3/mmc.", "The crystal lies 23 meV per atom above another structure of this formula, one from the Materials Project in space group Imma."]}, "run_times": {"this_property": ["r²SCAN single point with independent-particle optics (6 atoms, 700 k-points, 83 bands, k·p interpolation between the k-points): 52 s on 4 vCPUs (Intel Xeon)."]}}